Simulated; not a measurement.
{"formula": "FeO(OH)", "space_group": "Cmc2_1", "property": "dielectric response", "method": {"name": "r²SCAN+U+rVV10 (U = 2.5 eV on Fe) finite displacements for the vibrations and the Born charges, by forces and Berry phases, and HSE06 perturbation theory for the electronic permittivity, at 0 K, in its magnetic order and averaged over that order's domains", "program": "dft", "known_error": "In our tests of this method on magnetic insulators in which HSE06 gave a value, most of them with a U, the electronic permittivity was typically 5% from the measured one (12 crystals, whose mean errors reached 10%), and the static one typically 7% (15, many measured at room temperature, whose mean errors reached 21%), but no tested crystal was molecular or hydrogen-bonded or was made of layers or chains."}, "notes": ["Perturbation theory here doesn't take r²SCAN with spin, so the electronic permittivity is HSE06's, on the same structure.", "Harmonic stretches of bonds to H lie several per cent above the real ones.", "Any group that turns in the real crystal, and would add to the static permittivity, is held here in one orientation.", "The indices and the reflectance, at normal incidence, hold well below the gap and above the vibrations, and the polarisability is by Clausius and Mossotti's relation. A single permittivity is a mean over directions, and the single index and the reflectance follow from the mean electronic permittivity. The principal indices are listed lowest first, and the birefringence is their spread.", "Tensors have x along a and y in the plane of a and b, and a Born tensor is that of the atom at its site's listed position, with a row for each direction of the field. An element's sites are numbered in the structure's order.", "The listed frequencies are harmonic, at Γ and transverse, with each degenerate set given once. Stability away from Γ wasn't calculated.", "The static permittivity is for a cell that keeps its shape, so it leaves out any part from a piezoelectric strain.", "The remaining notes are on the crystal's structure and ground state.", "A real form can lie above another if it is made at high pressure or temperature. DFT can also misrank two forms, as r²SCAN puts rutile above anatase, and hcp Co above bcc.", "In our tests on oxides, the gap in r²SCAN with a U missed measured ones by 0.5 eV on average, and was about as often too wide as too narrow.", "r²SCAN+U+rVV10 can choose the wrong magnetic order, or give one to a crystal that really has none."], "caution": "The crystal's structure or ground state is in some doubt; see the notes after the results.", "structure": {"cell": {"a": 3.063, "b": 12.39, "c": 3.882}, "sites": [["Fe", "4a", 0, 0.1765, 0], ["O", "4a", 0, 0.2093, 0.4994], ["O", "4a", 0, 0.429, 0.5034], ["H", "4a", 0, 0.4821, 0.3098]], "relaxed_in": "r²SCAN+U+rVV10 (U = 2.5 eV on Fe)", "starting_structure": "a measured one from the Crystallography Open Database"}, "values": {"static_permittivity": 13.4, "electronic_permittivity": 4.37, "ionic_permittivity": 9.01, "refractive_index": 2.09, "principal_refractive_indices": [1.902, 2.055, 2.294], "birefringence": 0.392, "reflectance_below_the_gap": 0.124, "electronic_polarisability_Å3_per_formula_unit": 4.65, "static_permittivity_tensor": [[16.0, 0, 0], [0, 9.8, 0], [0, 0, 14.4]], "electronic_permittivity_tensor": [[4.23, 0, 0], [0, 3.62, 0], [0, 0, 5.26]], "born_charges_e": [{"site": "Fe", "mean": 3.5, "tensor": [[3.91, 0, 0], [0, 2.57, 0.01], [0, 0.03, 4.02]]}, {"site": "O1", "mean": -2.33, "tensor": [[-2.18, 0, 0], [0, -1.34, 0.01], [0, 0, -3.47]]}, {"site": "O2", "mean": -1.99, "tensor": [[-1.93, 0, 0], [0, -2.53, 0.11], [0, 0.04, -1.51]]}, {"site": "H", "mean": 0.82, "tensor": [[0.19, 0, 0], [0, 1.3, -0.99], [0, -0.57, 0.96]]}], "infrared_active_frequencies_cm-1": [211, 225, 256, 266, 327, 352, 393, 454, 486, 496, 544, 641, 790, 1057, 1243, 2926, 3131], "permittivity_that_each_adds": [0.68, 0.1, 0.05, 2.81, 1.61, 1.07, 0.0, 2.14, 0.09, 0.1, 0.05, 0.0, 0.04, 0.04, 0.04, 0.07, 0.12], "other_optical_frequencies_cm-1": [147, 353, 392, 975], "highest_polar_longitudinal_frequency_cm-1": 3286}, "measured": ["Measured on FeHO2 (Pnma): highest zone-centre phonon 3130 cm⁻¹ (powder, infrared).", "Measured on FeOOH (alpha, orthorhombic goethite, Pnma): highest zone-centre phonon 3082 cm⁻¹ (single crystal, 300 K, Raman).", "Measured: refractive index 2.51 (lepidocrocite, γ, at 589 nm, greatest principal value).", "Measured: refractive index 1.94 (lepidocrocite, γ, at 589 nm, least principal value).", "Measured on FeO(OH) (goethite, Pnma): size of the birefringence 0.14 (at 589 nm, gamma minus alpha).", "Measured on FeO(OH) (goethite, Pnma): size of the birefringence 0.15 (at 589 nm).", "Measured on FeO(OH) (phase not stated): static permittivity 11.7 (298 K).", "Measured on FeO(OH) (goethite, Pnma): static permittivity 11.7 (natural mineral)."], "ground_state": {"method": "r²SCAN+U+rVV10", "program": "dft", "energy_above_hull_meV_per_atom": 31, "magnetic_order": "antiferromagnetic"}, "notes_on_the_results": {"notes": ["Light that passes straight through the layers has indices of 2.055 and 2.294, which differ by 0.239.", "For a field straight across the layers the static permittivity is 9.80. Of the 9.01 that the ions add to the mean permittivity, 2.81 comes from the vibration at 266 cm⁻¹ (kinetic energy 82% O and 18% Fe), 2.14 from that at 454 cm⁻¹ (82% O and 17% Fe) and 1.61 from that at 327 cm⁻¹ (80% O and 19% Fe). The lowest vibration that adds 0.1 or more is at 211 cm⁻¹ (72% O and 20% Fe), and adds 0.68. The polar vibrations' mean frequency, weighted by what each adds and taken over inverse squares, is 311 cm⁻¹.", "The lowest optical vibration's kinetic energy is 79% Fe and 21% O, and the highest one's 94% H.", "For comparison, the crystal was relaxed again and calculated wholly in PBEsol, with a U of 3.5 eV on Fe, without dispersion forces. Its volume there is 0.6% smaller. Its gap on the k-mesh is then 1.67 eV. That gives a mean electronic permittivity of 5.94 and a static one of 17.1, with the lowest vibration at 141 cm⁻¹. That relaxation, and any run in PBEsol with phonons or Berry phases, count in this record's times, but not in its values.", "The remaining notes are on the crystal's structure and ground state.", "An atom of Fe has a shortest bond of 1.98 Å, against 1.81 in the starting structure. So it may have ended in a higher spin state than the real crystal's, and then the structure, moments and gap aren't the real one's.", "The crystal lies 31 meV per atom above another structure of this formula, a measured one (COD 2211652) in space group Pnma."]}, "run_times": {"this_property": ["r²SCAN+U+rVV10 finite-difference Γ-point phonons with their ground state (16 atoms, 108 k-points, spin-polarised): 2.0 min on 16 vCPUs (AMD EPYC).", "r²SCAN+U+rVV10 single point with Berry-phase polarisation, 33 runs (16 atoms, 400 k-points, spin-polarised): 13 s to 2.2 min each on 16 vCPUs, summing to 25 min.", "HSE06 single point (16 atoms, 36 k-points, spin-polarised): 25 s on 16 vCPUs (Intel Xeon).", "HSE06 DFPT permittivity and Born charges with their ground state (16 atoms, 36 k-points, further k-points of its own for the field's response, spin-polarised): 6.1 min on 16 vCPUs (Intel Xeon).", "PBEsol+U single point (16 atoms, 81 k-points, spin-polarised): 7 s on 4 vCPUs (AMD EPYC).", "PBEsol+U relaxation, 2 runs (16 atoms, spin-polarised): 11 s (270 k-points, 2 steps) and 36 s (81 k-points, 8 steps) on 16 vCPUs.", "PBEsol+U single point with band energies, 2 runs (16 atoms, 270 k-points, spin-polarised): 14 s (bands at 10 k-points) and 25 s (bands at 141 k-points) on 16 vCPUs (Intel Xeon).", "PBEsol+U DFPT Γ-point phonons, permittivity and Born charges with their ground state (16 atoms, 108 k-points, further k-points of its own for the field's response, spin-polarised): 2.1 min on 16 vCPUs (Intel Xeon).", "Together these used 9.9 vCPU-hours."]}}